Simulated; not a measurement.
{"material": "rutile TiO₂ with 1 In for Ti and 1 Cl for O in 16 formula units, in the lowest arrangement found, stress-free", "wanted": "its permittivity, soft modes and gap, as a capacitor's dielectric", "series": ["rutile TiO₂ with 1 M for Ti and 1 Cl for O in 16 formula units, in the lowest arrangement found, stress-free: M changes", "rutile TiO₂ with n times 1 In for Ti and 1 Cl for O, in the lowest arrangement found, stress-free: the share changes", "rutile TiO₂ with 1 In for Ti in 16 formula units, made neutral, in the lowest arrangement found, stress-free: what makes it neutral changes"], "method": "Plane-wave PAW DFT in VASP 6.6.1 (a patched build, r10), at 0 K and without spin, in a neutral periodic cell, Ti₁₅InO₃₁Cl. It has a cutoff of 600 eV, mostly the GW potentials, a correction for Pulay stress, and 8 k-points, moved a quarter of a step off Γ. The learned potential PET-MAD relaxed all 8 distinct arrangements of the added and missing atoms. It then searched for distortions from 178 shaken starts, and PBEsol relaxed its lowest 6 minima and went on from the lowest. The arrangements had two searches, of which the second and longer favoured symmetric ones, and replaced the first only if PBEsol put it 3 meV per formula unit lower. Each functional relaxed the atoms and the lattice itself, and went on downhill wherever a vibration at Γ was unstable, alone or with a strain, whose stiffness was taken from the learned potential. So only distortions with this cell's period were tried. Force constants are by central differences: along all 141 directions in PBEsol, and along the soft and polar ones (17 in r²SCAN+rVV10 and 19 in the LDA) in the others, with PBEsol's between the rest. Optical permittivities and Born charges are by perturbation theory, which VASP doesn't have for meta-GGAs. So each permittivity that is labelled r²SCAN+rVV10 has that functional's structure and forces, but PBEsol's optical part and Born charges on that structure. For fields of 1 MV/cm, the atoms are relaxed at fixed strain under the field's forces on their zero-field Born charges, with the symmetry that the field leaves. Gaps are on a finer mesh through Γ. A hybrid's is for the r²SCAN+rVV10 structure, as PBEsol's gap there plus the hybrid's change from it on a coarse mesh. The dielectric-dependent hybrid is PBE0 with its share of exact exchange set to 1 over PBEsol's mean optical permittivity there.", "definitions": "Permittivities are relative and at fixed strain, for one domain with classical ions at 0 K, and have no part from moving walls, hopping defects or carriers. a, b and c are the conventional axes of the ideal rutile structure, as this cell deforms them. Where it shears them, values along a, b and c are along the three perpendicular directions that lie nearest to them. A mean is a third of the trace. A numerical range is for every force constant being 0.1 eV/Å² stiffer or softer, and a permittivity is given as over a value where a direction that carries a dipole is too flat to resolve. The permittivity between two fields is the change in electric displacement over the change in field, each applied to the relaxed cell. An axis's soft mode is the lowest transverse vibration that gives at least a tenth of the ions' permittivity along it, or else the one that gives most. Where several give about a tenth, a slight change in the forces can change which that is. A negative frequency is an imaginary one. A polar distortion is one that allows a polarisation which the ions on their ideal sites wouldn't, and may be only a dopant's off-centring. Shifts are from the nearest ideal sites, less the anions' mean shift. Their polarisation has no part from the electrons, and includes that of the atoms that move around a dopant or vacancy, which isn't ferroelectricity. Space groups hold within 0.012 Å, and coordinations are Hoppe's effective ones. A cell's framework is the bonds of the cations on Ti's sites, up to 1.3 times each one's mean length. The cell counts as its phase while it keeps most of the ideal framework's bonds, gains few others, and keeps roughly its shape, so it may be tilted, distorted, or rebuilt around a dopant.", "known_errors": ["Against measurements, where the first method is judged by marks that were set beforehand. In these checks alone, a cell with any polar distortion counts as having a 1/ε of 0, since none of the measured crystals is ferroelectric.", "1/ε of rutile, anatase, SnO₂ and GeO₂ at room temperature, in r²SCAN+rVV10, PBEsol and the LDA: 7 values are off by a mean 27%, 31% and 21%, or with signs −23%, −31% and −19% (mark 20%). That misses.", "1/ε of rutile, titanates and BaZrO₃ under 50 K, in r²SCAN+rVV10, PBEsol and the LDA: 6 values are off by a mean 32%, 49% and 31%, or with signs −27%, −49% and −2.7% (mark 20%). That misses.", "1/ε between undoped oxides or their axes, in r²SCAN+rVV10, PBEsol and the LDA: 20 changes are off by 23%, 24% and 26% of their mean size (mark 50%); the sign is right in 20, 20 and 20 of 20 (mark 80%). That passes. Scored again afterwards, with each polar cell's own permittivity: 20 changes are off by 24%, 26% and 26% of their mean size; the sign is right in 20, 19 and 20 of 20.", "1/ε with doping or alloying, in rutile, perovskites and MgO, where Al in rutile has only a sign, in r²SCAN+rVV10, PBEsol and the LDA: 7 changes are off by 132%, 122% and 136% of their mean size (mark 50%); the sign is right in 8, 5 and 7 of 10 (mark 80%). That misses. Scored again afterwards, with each polar cell's own permittivity: 7 changes are off by 62%, 72% and 63% of their mean size; the sign is right in 8, 6 and 7 of 10.", "SrTiO₃'s permittivity between ±1 MV/cm at room temperature, from a fit that is probably extrapolated, and which of two directions in rutile a field lowers more, in r²SCAN+rVV10, PBEsol and the LDA: 1 value is off by 39%, 54% and 17%, or with signs 39%, 54% and 17% (mark 30%); the sign is right in 1, 1 and 1 of 1 (mark 100%). That misses.", "Undoped oxides' soft modes at room temperature, in r²SCAN+rVV10, PBEsol and the LDA: 11 values are off by a mean 17%, 27% and 15%, or with signs −14%, −27% and −9% (mark 15%). That misses.", "Undoped oxides' lattice constants at room temperature, in r²SCAN+rVV10, PBEsol and the LDA: 12 values are off by a mean 0.2%, 0.3% and 1.2%, or with signs −0.2%, −0.3% and −1.2% (mark 0.5%). That passes.", "Undoped oxides' optical permittivity, which for the first method is PBEsol's on its structure, in r²SCAN+rVV10, PBEsol and the LDA: 7 values are off by a mean 15%, 16% and 15%, or with signs 15%, 16% and 15% (mark 10%). That misses.", "Undoped oxides' gaps, mostly optical ones, in HSE06, the dielectric-dependent hybrid, r²SCAN+rVV10, PBEsol and the LDA: 18 values are off by a mean 8%, 6%, 29%, 42% and 40%, or with signs −2.6%, 3.0%, −29%, −42% and −40% (mark 10%); 11 changes are off by 38%, 20%, 38%, 48% and 43% of their mean size (mark 50%); the sign is right in 10, 11, 10, 9 and 10 of 11 (mark 80%). That passes.", "Undoped rutile TiO₂ is much too soft here. Its permittivity in r²SCAN+rVV10 is about 270 along a and 440 along c, against a measured 90 and 167 at room temperature, and 115 and 251 at 4 K (Samara and Peercy). So it probably turns polar too readily with strain or dopants. In PBEsol even the stress-free crystal distorts, by its vibration at (½, ½, ¼), which the real one doesn't.", "A ferroelectric cell's permittivity is that of one frozen domain. So a dopant or strain that makes it more polar can lower it here, and yet raise it at room temperature, by bringing the Curie point nearer. No such permittivity has a check against measurements.", "A finer k-mesh moved a soft mode's force constant by up to 0.1 eV/Å² in rutile, anatase and SrTiO₃, which is about 3% of a permittivity of 100, and 30% of one of 1,000. Equivalent axes can differ by as much. Four cases were repeated whole on finer meshes, which moved their gaps by under 1%.", "In the first 63 repeats in Quantum ESPRESSO, with other potentials, PBEsol's 1/ε differed by a median 3%. Soft crystals differed more: KTaO₃'s permittivity was about 330 here and 2,500 there, and BaO's 109 and 75.", "A doped cell is one arrangement, and not an average over them. So the arrangement, and the cell's shape, can decide the sign of a change, and of a trend with the share.", "The learned potential slightly favours polar forms. Of the first 135 cells that were searched again from another seed, two ended lower, by 1 and 4 meV per formula unit. "], "doubts": ["Some of these results are doubtful; see the notes after them."], "static_permittivity_along_a_b_c": {"r²SCAN+rVV10": [83.7, 88.5, 389], "PBEsol": [88.6, 94.1, 530], "LDA": [84.3, 84.1, 388]}, "mean_static_permittivity": {"r²SCAN+rVV10": 187, "PBEsol": 236, "LDA": 186}, "principal_static_permittivities": {"r²SCAN+rVV10": [40.0, 132, 389], "PBEsol": [37.1, 146, 530], "LDA": [45.8, 123, 388]}, "optical_permittivity_along_a_b_c": {"PBEsol on the r²SCAN+rVV10 structure": [6.64, 6.71, 8.08], "PBEsol": [6.54, 6.62, 8.02], "LDA": [6.79, 6.85, 8.19]}, "along c (the most polarisable axis in PBEsol)": {"static_permittivity's_numerical_range": {"r²SCAN+rVV10": [325, 500], "PBEsol": [412, 750], "LDA": [325, 495]}, "permittivity_between_fields_of_±1_MV_per_cm": {"r²SCAN+rVV10": 242, "PBEsol": 274, "LDA": 244}, "polarisation_gained_in_each_field_uC_per_cm2": {"r²SCAN+rVV10": [21.32, 21.32], "PBEsol": [24.15, 24.15], "LDA": [21.49, 21.49]}, "energy_stored_in_each_field_J_per_cm3": {"r²SCAN+rVV10": [8.92, 8.92], "PBEsol": [9.65, 9.65], "LDA": [8.92, 8.92]}}, "soft_mode_along_a_b_c_per_cm": {"r²SCAN+rVV10": [101, 101, 47], "PBEsol": [96, 96, 43], "LDA": [101, 145, 49]}, "its_share_of_the_ions'_permittivity": {"r²SCAN+rVV10": [0.19, 0.15, 0.57], "PBEsol": [0.25, 0.23, 0.67], "LDA": [0.14, 0.11, 0.66]}, "the_cell's_lowest_and_highest_optical_vibration_per_cm": {"PBEsol": [43, 816]}, "gap_eV": {"r²SCAN+rVV10": 2.29, "PBEsol": 1.96, "LDA": 1.91, "HSE06": 3.48, "dielectric-dependent hybrid": 3.2}, "dielectric-dependent_hybrid's_share_of_exact_exchange": 0.14, "space_group": {"r²SCAN+rVV10": "Cm, whose arrangement is itself polar", "PBEsol": "Cm, whose arrangement is itself polar", "LDA": "Cm, whose arrangement is itself polar"}, "a_b_c_A": {"r²SCAN+rVV10": [4.671, 4.635, 2.986], "PBEsol": [4.684, 4.645, 2.975], "LDA": [4.635, 4.59, 2.954]}, "angles_deg": {"r²SCAN+rVV10": [90.0, 90.0, 91.9], "PBEsol": [90.0, 90.0, 92.0], "LDA": [90.0, 90.0, 91.7]}, "volume_per_formula_unit_A3": {"r²SCAN+rVV10": 32.31, "PBEsol": 32.34, "LDA": 31.41}, "mean_polar_shift_of_Ti_along_a_b_c_A": {"r²SCAN+rVV10": [0.033, 0.007, 0.0], "PBEsol": [0.038, 0.01, 0.0], "LDA": [0.028, 0.012, 0.0]}, "polarisation_of_the_ions'_shifts_by_formal_charges_uC_per_cm2": {"r²SCAN+rVV10": 6.5, "PBEsol": 7.5, "LDA": 5.9}, "what_explains_them_in_r²SCAN+rVV10": {"by_element": {"Ti": {"mean_bond_A": 1.944, "shortest_bond_A": 1.785, "coordination": 5.5, "largest_shift_A": 0.39, "mean_PBEsol_born_charge_along_a_b_c_e": [5.71, 5.76, 7.19]}, "In": {"mean_bond_A": 2.135, "shortest_bond_A": 2.12, "coordination": 6.0, "largest_shift_A": 0.08, "mean_PBEsol_born_charge_along_a_b_c_e": [3.93, 3.92, 4.12]}, "O": {"largest_shift_A": 0.26, "mean_PBEsol_born_charge_along_a_b_c_e": [-2.85, -2.88, -3.56]}, "Cl": {"largest_shift_A": 0.19, "mean_PBEsol_born_charge_along_a_b_c_e": [-1.27, -1.18, -1.5]}}, "framework's_bonds": {"ideal": 96, "lost": 0, "new": 0}, "valence_edge": {"over_the_mean_potential_at_the_oxygen_cores_eV": 122.75, "elements'_shares": {"O": 0.95}}, "conduction_edge": {"over_the_mean_potential_at_the_oxygen_cores_eV": 125.04, "elements'_shares": {"Ti": 0.95, "O": 0.05}}}, "changes": {"from": "rutile TiO₂, stress-free", "1000 over the mean static permittivity": {"r²SCAN+rVV10": 2.2, "PBEsol": 2.1, "LDA": 1.3, "methods_agree_on_the_sign": "yes"}, "the permittivity between fields of ±1 MV/cm along the most polarisable axis": {"r²SCAN+rVV10": -62.0, "PBEsol": -141.0, "LDA": -28.0, "methods_agree_on_the_sign": "yes"}, "the gap, in eV": {"r²SCAN+rVV10": 0.08, "PBEsol": 0.09, "LDA": 0.07, "HSE06": 0.08, "dielectric-dependent hybrid": 0.2, "methods_agree_on_the_sign": "yes"}}, "r²SCAN+rVV10_structure": {"cell_A": [[4.594, 4.557, 5.972], [4.593, 4.557, -5.972], [-4.748, 4.712, -5.971]], "fractional_positions": {"Ti": "0.1315 0.3648 0.0250; 0.9924 0.0087 0.9911; 0.3804 0.1214 0.0090; 0.1246 0.8824 0.4808; 0.0180 0.4843 0.5557; 0.3622 0.6351 0.4771; 0.2899 0.2123 0.5557; 0.6132 0.3938 0.4808; 0.4957 0.0169 0.4820; 0.2498 0.7513 0.9911; 0.6398 0.8565 0.0250; 0.4966 0.5021 0.9875; 0.8495 0.6567 0.9428; 0.7396 0.2590 0.9875; 0.7490 0.7637 0.4820", "In": "0.8793 0.1310 0.4984", "O": "0.1314 0.0755 0.5231; 0.2277 0.2699 0.7078; 0.4896 0.0159 0.7012; 0.0929 0.5983 0.9976; 0.2746 0.2214 0.3085; 0.1524 0.1536 0.0014; 0.3436 0.3470 0.0001; 0.5970 0.0936 0.0001; 0.0351 0.9628 0.8223; 0.2766 0.7167 0.8128; 0.1549 0.6461 0.5084; 0.3491 0.8450 0.4983; 0.5245 0.4697 0.8049; 0.2234 0.7722 0.2011; 0.4045 0.3965 0.5084; 0.5933 0.6008 0.4983; 0.7795 0.2138 0.8128; 0.4753 0.5281 0.1970; 0.6334 0.1627 0.4917; 0.8486 0.3583 0.5231; 0.7157 0.2878 0.1779; 0.9752 0.0283 0.1970; 0.7162 0.7925 0.6737; 0.9671 0.5383 0.7012; 0.5255 0.9769 0.2987; 0.4050 0.9010 0.0014; 0.7799 0.7161 0.3085; 0.6438 0.6616 0.9823; 0.8459 0.8453 0.9976; 0.8939 0.4116 0.9823; 0.9044 0.8917 0.4917", "Cl": "0.0086 0.4614 0.2972"}}, "notes_on_the_results": {"doubts": ["In r²SCAN+rVV10, PBEsol and the LDA a vibration that carries a dipole is so soft that the static permittivity along c (the most polarisable axis in PBEsol) is uncertain by more than 20%.", "In r²SCAN+rVV10, PBEsol and the LDA the cell is polar, so its permittivity may be a frozen ferroelectric's, and far from that at room temperature."]}, "run_times": ["a search with the learned potential PET-MAD, 3 runs (48 atoms): 203 to 285 s each on 16 vCPUs (AMD EPYC).", "a search with the learned potential PET-MAD, 3 runs (48 atoms): 370 to 469 s each on 32 vCPUs (AMD EPYC, Intel Xeon).", "PBEsol relaxation in VASP, 26 runs (48 atoms): 156 to 1,338 s each on 32 vCPUs (AMD EPYC, Intel Xeon).", "PBEsol forces on displaced atoms in VASP, 20 runs (48 atoms): 1,440 to 3,404 s each on 32 vCPUs (AMD EPYC, Intel Xeon).", "r²SCAN+rVV10 relaxation in VASP, 4 runs (48 atoms): 843 to 1,690 s each on 32 vCPUs (AMD EPYC, Intel Xeon).", "PBEsol permittivity and Born charges by perturbation theory in VASP, 3 runs (48 atoms): 1,584 to 2,827 s each on 32 vCPUs (AMD EPYC).", "r²SCAN+rVV10 forces on displaced atoms in VASP, 11 runs (48 atoms): 899 to 2,570 s each on 32 vCPUs (AMD EPYC, Intel Xeon).", "r²SCAN+rVV10 relaxation under constant forces in VASP, 3 runs (48 atoms): 2,441 to 3,911 s each on 32 vCPUs (AMD EPYC, Intel Xeon).", "r²SCAN+rVV10 levels on a fine mesh in VASP (48 atoms): 1,115 s on 32 vCPUs (AMD EPYC).", "PBEsol relaxation under constant forces in VASP, 3 runs (48 atoms): 584 to 1,310 s each on 32 vCPUs (AMD EPYC).", "PBEsol levels on a fine mesh in VASP, 4 runs (48 atoms): 684 to 1,237 s each on 32 vCPUs (AMD EPYC, Intel Xeon).", "LDA relaxation in VASP, 3 runs (48 atoms): 402 to 1,308 s each on 32 vCPUs (AMD EPYC).", "LDA forces on displaced atoms in VASP, 8 runs (48 atoms): 313 to 2,429 s each on 32 vCPUs (AMD EPYC, Intel Xeon).", "LDA permittivity and Born charges by perturbation theory in VASP (48 atoms): 4,465 s on 32 vCPUs (AMD EPYC).", "LDA relaxation under constant forces in VASP, 2 runs (48 atoms): 1,008 to 1,209 s each on 32 vCPUs (AMD EPYC).", "LDA levels on a fine mesh in VASP (48 atoms): 835 s on 32 vCPUs (AMD EPYC).", "HSE06 single point in VASP, 3 runs (48 atoms): 1,327 to 1,898 s each on 32 vCPUs (Intel Xeon).", "dielectric-dependent hybrid single point in VASP (48 atoms): 1,315 s on 32 vCPUs (AMD EPYC)."]}